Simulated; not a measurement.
{"formula": "HfNiRhGa", "space_group": "F-43m", "property": "optical response and colour of a metal", "method": {"name": "r²SCAN", "program": "dft", "known_error": "In our tests on 21 metals, its reflectance near 633 nm missed the measured one by 4 percentage points in the median, but by 19 to 28 in copper, TiN and AuAl₂, and in an earlier test by 38 in VN."}, "notes": ["The spectrum is that of independent particles, without local fields or spin–orbit coupling. The free electrons' damping isn't calculated, but taken as 0.1 eV. The transitions between bands are smeared by 0.1 eV, and their lifetimes, which would smooth peaks and dips, are left out.", "A reflectance is a flat surface's at normal incidence, and the colour is that of its mirror reflection in daylight. They and ε are means over polarisations. The film is free-standing and has that mean ε, and the sunlight is AM1.5G. The sphere is far smaller than the wavelength, and a value for a range is a mean over photon energy. The dip is the lowest clear local minimum from 390 to 750 nm, and its place is only rough.", "These are the figures of the magnetic order that is given, and can change much with that order. The plasma energy and colour can be far off if the moments are false. Its magnetic order, with its orbitals, has less symmetry than the structure, and so adds to any difference between polarisations. Domains, or warmth, would average that part out.", "The lowest plasmon is taken as the first energy at which ε₁ rises through zero with an ε₂ under 2, or under 5 if that zero is sharp. The strongest peak of energy loss can lie far higher. Over 8 eV ε₁ often grazes zero, so the plasmon can be many eV wide, and another zero could have counted. Its energy hasn't been tested against measurement."], "caution": "The crystal's structure or ground state is in some doubt; see the notes after the results.", "values": {"unscreened_plasma_energy_of_free_electrons_eV": 2.5, "least_unscreened_plasma_energy_over_polarisations_eV": 2.35, "lowest_plasmon_eV": 14.81, "interband_onset_eV": null, "reflectance_percent": {"450 nm": 46, "550 nm": 38, "633 nm": 41, "650 nm": 41}, "permittivity_at_633_nm": {"ε1": 4.7, "ε2": 12}, "dip_in_reflectance": {"wavelength_nm": 540, "reflectance_percent": 38}, "interband_ε2": {"0.5 eV": 136, "0.75 eV": 43, "1 eV": 28, "1.25 eV": 20, "1.5 eV": 15, "2 eV": 12, "3 eV": 16, "5 eV": 15}, "colour_CIELAB": {"L*": 69, "a*": 4, "b*": -7, "C*": 8}, "sunlight_absorbed_by_an_opaque_piece_percent": 49, "daylight_through_a_10_nm_film_percent": 35, "absorption_of_a_small_sphere_in_water_um2_per_um3": {"400 to 700 nm": 12, "700 to 1350 nm": 7.8}, "mean_interband_ε2_from_800_to_2500_nm": 37}, "structure": {"cell": {"a": 6.165}, "sites": [["Hf", "4a", 0, 0, 0], ["Ni", "4c", 0.25, 0.25, 0.25], ["Rh", "4d", 0.75, 0.75, 0.75], ["Ga", "4b", 0.5, 0.5, 0.5]], "relaxed_in": "r²SCAN", "starting_structure": "a calculated one from the Open Quantum Materials Database"}, "ground_state": {"method": "r²SCAN", "program": "dft", "energy_above_hull_meV_per_atom": 91, "magnetic_order": "antiferromagnetic"}, "notes_on_the_results": {"notes": ["The free electrons' plasma energy is 2.50 eV (2.6 at 35° from a, 2.6 at 45° from b and 2.3 at 55° from c). The mean ε₁ first rises through zero at 0.17 eV, but with an ε₂ of 132 that is too damped to count as a plasmon. The lowest zero that is sharp, or has little loss, is the plasmon at 14.81 eV.", "Up to 8 eV, the mean ε₂ of the transitions between bands has local peaks of 202 at 0.4 eV, 17 at 2.8 eV and 16 at 4.6 eV. It is already over 1 at 0.3 eV, the lowest energy that is looked at, so no onset is given. A clear window, in which it stays under 1 just above the plasmon, is looked for only where the plasmon lies under 5 eV.", "Between 0.5 and 5 eV, a small sphere of it in water absorbs with its most prominent peak at 2.00 eV, where its cross-section for each volume is 12 μm² per μm³ and ε is 4.7 + 12i for the polarisation that absorbs most. By 5 eV that cross-section has risen further, to 35. The sphere's plasmon needs ε₁ near −3.5 and a small ε₂.", "The remaining notes are on the crystal's structure and ground state.", "DFT often gives a metal weak moments that the real one lacks, so this one's may not be real."]}, "run_times": {"this_property": ["r²SCAN single point with independent-particle optics (8 atoms, 2,048 k-points, 142 bands, k·p interpolation between the k-points, spin-polarised): 2.9 min on 16 vCPUs (AMD EPYC)."]}}